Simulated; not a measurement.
{"formula": "Ac3AlVS7", "space_group": "P6_3", "property": "electric field gradients and quadrupole couplings", "method": {"name": "r²SCAN", "program": "dft", "known_error": "In our tests on 74 crystals, none a known magnet or with a U, 83 quadrupole couplings lay typically 10% from the measured ones, but small ones can be far off, and in four salts with nearly degenerate d orbitals Fe's Mössbauer splittings were mostly 1.6 to 3 times too large."}, "notes": ["The gradients are for atoms at rest. Vzz is the tensor's principal value of largest size. A coupling is the size of eQVzz/h, for the isotope's tabulated quadrupole moment Q (Stone, IAEA, INDC(NDS)-0833, 2021). A site's number counts its element's sites in the structure's order.", "We haven't compared a gradient at Ac with measurement, so the known error doesn't cover it.", "The gradients are those of the magnetic state, whose order, uneven filling of the orbitals or slight distortion can give a site a gradient or an asymmetry that the structure's symmetry forbids. Where it makes a site's atoms differ, the largest is given. An NQR line leaves out the hyperfine field of that order, which would split it.", "The values leave out spin–orbit coupling.", "The remaining notes are on the crystal's structure and ground state.", "r²SCAN can choose the wrong magnetic order, or give one to a crystal that really has none."], "caution": "The crystal's structure or ground state is in some doubt; see the notes after the results.", "values": {"sites": {"Al": {"Vzz_1e21_V_per_m2": -0.53, "asymmetry": 0.0, "Vzz_axis": "along c (towards a neighbouring S)", "isotope": "27Al", "quadrupole_coupling_size_MHz": 1.87, "highest_NQR_line_MHz": 0.561}, "Ac": {"Vzz_1e21_V_per_m2": 27.3, "asymmetry": 0.67}, "V": {"Vzz_1e21_V_per_m2": -0.39, "asymmetry": 0.0, "isotope": "51V", "quadrupole_coupling_size_MHz": 0.492, "highest_NQR_line_MHz": 0.105}, "S1": {"Vzz_1e21_V_per_m2": 3.37, "asymmetry": 0.0, "isotope": "33S", "quadrupole_coupling_size_MHz": 5.65, "highest_NQR_line_MHz": 2.83}, "S2": {"Vzz_1e21_V_per_m2": -3.21, "asymmetry": 0.09, "isotope": "33S", "quadrupole_coupling_size_MHz": 5.38, "highest_NQR_line_MHz": 2.69}, "S3": {"Vzz_1e21_V_per_m2": 4.48, "asymmetry": 0.28, "isotope": "33S", "quadrupole_coupling_size_MHz": 7.52, "highest_NQR_line_MHz": 3.81}}}, "structure": {"cell": {"a": 10.619, "c": 6.048}, "sites": [["Al", "2b", "1/3", "2/3", 0], ["Ac", "6c", 0.132, 0.3728, 0.5781], ["V", "2a", 0, 0, 0.3552], ["S", "2b", "1/3", "2/3", 0.3654], ["S", "6c", 0.079, 0.2228, 0.1068], ["S", "6c", 0.1097, 0.5903, 0.8608]], "relaxed_in": "r²SCAN", "starting_structure": "a guess, made by putting other elements into another crystal's structure, and relaxing or resizing it with learned potentials"}, "ground_state": {"method": "r²SCAN", "program": "dft", "energy_above_hull_meV_per_atom": 0, "magnetic_order": "antiferromagnetic"}, "notes_on_the_results": {"notes": ["By Löwdin's projections, Al's p orbital along the axis of Vzz holds 0.56 electrons, and the two across it 0.54 each on average. These counts move charge from anions to cations, so they compare only between sites with like neighbours, and to about 0.03 electron. In our tests an imbalance of under 0.2 electron followed the gradient poorly.", "The remaining notes are on the crystal's structure and ground state.", "Without a U, the gap in r²SCAN of a compound with moments on an open d shell can be several times too narrow."]}, "run_times": {"this_property": ["r²SCAN single point with electric field gradients (24 atoms, 96 k-points, spin-polarised): 64 s on 16 vCPUs (Intel Xeon).", "r²SCAN single point (24 atoms, 96 k-points, spin-polarised): 2.5 min on 16 vCPUs (Intel Xeon).", "Together these used 58 vCPU-minutes."]}}